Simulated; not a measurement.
{"material": "amorphous Hf₇₄Ti₁₈Si₈ oxide", "family": "amorphous high-κ oxides", "design": {"base": "Hf", "second": "Ti", "second_percent": 18, "third": "Si", "third_percent": 8, "fourth": null, "fourth_percent": 0, "nitrogen": 0}, "nominal_atomic_percent": {"Hf": 24.67, "O": 66.67, "Si": 2.67, "Ti": 6.0}, "method": "One cell of this glass, which learned potentials quenched from the melt and DFT then relaxed. One cell's values scatter about the glass's. Springs kept the hot anions from pairing. So fast a quench leaves more disorder than a real glass has, and the composition may really crystallise or unmix. VASP then calculated the cells in r²SCAN+rVV10 at one k-point, without spin. A cell counts as relaxed if no force is over 0.15 eV/Å. A learned potential proposes how the ions follow a strain or a field, and directions in which it slides are pinned. That can leave one cell's modulus a fifth too high. The moduli are Voigt's averages, an upper bound. Neighbours are counted within 1.32 times the cation's usual distance to its three nearest anions, and their means are over the cations. The mean bond length averages each kind of bond's median. The formation energy is from the elements' crystals and molecules, whose runs had their own cutoff and k-meshes, with no correction. The electrons' responses are plain r²SCAN's. The spectrum is of independent electrons on a finer mesh, with the empty bands raised by HSE06's shift. Tauc's line is fitted where α is 30,000 to 200,000 per cm, and no gap is given where it ends well below the cells' lowest transitions. The index is at 633 nm, from ε∞ in a finite field, with that spectrum's dispersion.", "check_against_measurements": {"summary": "Against measurements on dense films and bulk glasses of oxides and oxynitrides, this method's mean error, and its root-mean-square error in a change, were: density 1% low and 5% (45 cases); Young's modulus 18% low and 21% (29 cases); index 1% high and 3% (34 cases); dielectric constant κ 3% low and 37% (76 cases); Tauc gap 13% low and 23% (31 cases, and 1 with no value). Over amorphous materials of all sorts, they were 1% high and 2% for 50 bond lengths, and 1% high and 13% for 53 coordination numbers. No formation energy or thermal conductivity was compared.", "properties": {"density": {"bar": "met", "least_change_taken_as_resolved": "12%"}, "Young's modulus": {"bar": "missed, with an error in a change of 21% (23% among films), against a bar of 11% and 64% for predicting no change", "least_change_taken_as_resolved": "26%"}, "refractive index": {"bar": "missed, with an error in a change of 4.1% among films, against a bar of 3.5% and 19% for predicting no change", "least_change_taken_as_resolved": "7%"}, "dielectric constant κ": {"bar": "missed, with an error in a change of 37% (45% among films), against a bar of 15% and 90% for predicting no change", "least_change_taken_as_resolved": "57%"}, "Tauc gap": {"bar": "missed, with an error in a change of 23%, against a bar of 9% and 39% for predicting no change", "least_change_taken_as_resolved": "26%"}, "mean bond length": {"bar": "missed, with an error in a change of 2.7% among films, against a bar of 2% and 22% for predicting no change", "least_change_taken_as_resolved": "4%"}, "mean coordination number": {"bar": "missed, with an error in a change of 13% (15% among films), against a bar of 10% and 69% for predicting no change", "least_change_taken_as_resolved": "17%"}}}, "atoms_in_the_cell": {"Hf": 25, "O": 66, "Si": 2, "Ti": 6}, "density_g_per_cm3": 7.953, "youngs_modulus_gpa": 121.79, "mean_coordination": 6.061, "mean_bond_length_angstrom": 2.052, "formation_energy_ev_per_atom": -3.596, "static_dielectric_constant": 16.772, "refractive_index": 2.09, "tauc_gap_ev": 4.182, "bulk_modulus_gpa": 102.907, "shear_modulus_gpa": 46.743, "electronic_dielectric_constant": 4.226, "hse06_gap_between_levels_at_gamma_ev": 4.209, "failures": [], "structure_from_the_learned_potential": {"cubic_cell_side_angstrom": 10.707, "positions_angstrom": {"Hf": [[9.985, 5.886, 0.834], [4.746, 9.49, 5.925], [5.191, 0.391, 9.364], [6.339, 5.408, 6.396], [7.121, 2.478, 7.875], [4.355, 0.639, 3.47], [8.396, 8.299, 6.172], [9.614, 3.351, 5.735], [5.645, 7.279, 8.933], [5.033, 8.66, 1.147], [2.302, 9.345, 8.221], [1.62, 8.202, 0.472], [4.083, 1.969, 6.541], [9.269, 5.72, 8.143], [3.513, 3.446, 9.484], [6.746, 2.515, 4.419], [3.414, 6.59, 7.024], [9.604, 0.365, 7.017], [2.367, 0.824, 0.793], [9.827, 2.695, 10.117], [7.532, 9.771, 3.601], [1.226, 1.192, 4.267], [8.422, 5.889, 3.791], [2.949, 5.24, 1.282], [6.161, 5.118, 1.24]], "O": [[9.95, 7.342, 7.242], [0.537, 1.368, 10.651], [4.511, 5.685, 5.396], [0.47, 10.1, 7.78], [5.517, 9.166, 9.909], [0.454, 3.366, 4.082], [1.315, 6.083, 0.497], [9.725, 9.785, 10.336], [5.408, 0.836, 5.457], [6.585, 0.795, 3.232], [9.8, 5.338, 5.214], [0.747, 10.023, 4.155], [1.078, 7.422, 3.949], [9.201, 9.978, 2.46], [4.746, 5.321, 2.561], [6.213, 0.985, 0.252], [4.788, 2.812, 3.769], [5.268, 7.743, 6.88], [7.405, 6.664, 7.962], [2.383, 4.952, 3.252], [1.811, 5.683, 5.953], [5.835, 3.246, 6.265], [7.547, 3.111, 9.903], [10.62, 1.473, 2.59], [1.071, 9.962, 1.532], [4.315, 9.451, 4.036], [8.594, 9.433, 7.883], [8.714, 1.524, 0.723], [3.946, 10.649, 7.647], [1.008, 8.052, 9.255], [3.37, 7.467, 1.239], [9.914, 4.671, 9.775], [2.841, 8.479, 6.457], [3.565, 7.602, 8.82], [7.425, 6.717, 5.371], [9.222, 1.899, 8.344], [2.623, 9.837, 10.197], [6.711, 9.218, 5.377], [9.035, 7.934, 4.036], [4.57, 4.665, 0.021], [2.97, 0.81, 5.193], [10.569, 7.813, 1.507], [3.009, 3.46, 5.593], [2.608, 1.466, 2.709], [4.144, 10.444, 1.578], [3.65, 1.526, 10.182], [6.723, 0.586, 8.121], [8.755, 3.08, 3.689], [5.058, 5.484, 8.029], [2.485, 2.501, 7.862], [10.675, 4.146, 7.323], [2.331, 3.532, 0.425], [9.044, 10.08, 5.376], [10.28, 5.602, 2.867], [5.096, 2.483, 8.474], [9.288, 7.056, 9.825], [6.737, 3.207, 1.667], [2.549, 5.014, 8.326], [8.08, 4.315, 7.132], [6.526, 8.613, 2.389], [10.089, 3.711, 1.334], [8.02, 5.821, 1.748], [6.904, 4.576, 4.38], [0.112, 1.69, 5.957], [8.087, 1.96, 5.985], [5.942, 6.867, 0.186]], "Si": [[10.141, 3.008, 2.798], [7.204, 2.169, 0.535]], "Ti": [[10.072, 0.089, 1.071], [3.957, 4.438, 4.175], [1.77, 4.041, 7.032], [10.627, 8.72, 3.233], [9.909, 8.59, 8.958], [0.856, 5.716, 4.277]]}}, "structure_relaxed_by_dft": {"cubic_cell_side_angstrom": 10.697, "positions_angstrom": {"Hf": [[9.964, 5.885, 0.827], [4.743, 9.476, 5.91], [5.186, 0.39, 9.358], [6.333, 5.411, 6.39], [7.107, 2.497, 7.888], [4.367, 0.627, 3.451], [8.396, 8.3, 6.15], [9.588, 3.353, 5.733], [5.632, 7.269, 8.928], [5.044, 8.626, 1.146], [2.287, 9.344, 8.194], [1.616, 8.185, 0.449], [4.086, 1.957, 6.536], [9.265, 5.721, 8.133], [3.512, 3.45, 9.475], [6.744, 2.508, 4.415], [3.405, 6.571, 7.021], [9.556, 0.382, 7.012], [2.38, 0.793, 0.794], [9.837, 2.7, 10.115], [7.534, 9.764, 3.602], [1.248, 1.226, 4.274], [8.414, 5.916, 3.781], [2.945, 5.259, 1.281], [6.157, 5.093, 1.242]], "O": [[9.937, 7.342, 7.22], [0.547, 1.365, 10.652], [4.501, 5.665, 5.394], [0.451, 10.107, 7.771], [5.506, 9.153, 9.898], [0.452, 3.382, 4.078], [1.308, 6.086, 0.483], [9.732, 9.764, 10.335], [5.412, 0.826, 5.444], [6.582, 0.793, 3.223], [9.785, 5.344, 5.21], [0.748, 10.047, 4.158], [1.077, 7.41, 3.947], [9.193, 9.975, 2.456], [4.752, 5.31, 2.572], [6.209, 0.986, 0.252], [4.78, 2.806, 3.777], [5.263, 7.713, 6.869], [7.392, 6.644, 7.963], [2.375, 4.941, 3.236], [1.812, 5.659, 5.941], [5.817, 3.241, 6.262], [7.53, 3.133, 9.924], [10.636, 1.473, 2.588], [1.073, 9.932, 1.544], [4.316, 9.425, 4.02], [8.583, 9.43, 7.868], [8.715, 1.515, 0.721], [3.948, 10.636, 7.64], [1.009, 8.041, 9.214], [3.358, 7.457, 1.245], [9.907, 4.67, 9.764], [2.839, 8.46, 6.449], [3.555, 7.596, 8.811], [7.413, 6.724, 5.365], [9.208, 1.917, 8.346], [2.61, 9.821, 10.178], [6.701, 9.206, 5.373], [9.034, 7.948, 4.037], [4.571, 4.66, 0.029], [2.987, 0.791, 5.186], [10.56, 7.801, 1.507], [2.988, 3.429, 5.579], [2.622, 1.461, 2.702], [4.154, 10.421, 1.56], [3.646, 1.531, 10.177], [6.724, 0.593, 8.105], [8.752, 3.025, 3.702], [5.042, 5.467, 8.026], [2.485, 2.496, 7.859], [10.66, 4.151, 7.316], [2.307, 3.572, 0.393], [9.017, 10.095, 5.355], [10.264, 5.595, 2.862], [5.091, 2.481, 8.472], [9.292, 7.055, 9.809], [6.737, 3.19, 1.707], [2.543, 5.004, 8.314], [8.067, 4.311, 7.13], [6.536, 8.599, 2.39], [10.052, 3.712, 1.335], [8.004, 5.826, 1.742], [6.928, 4.57, 4.391], [0.098, 1.698, 5.949], [8.071, 1.961, 5.997], [5.925, 6.854, 0.194]], "Si": [[10.127, 3.001, 2.797], [7.205, 2.163, 0.556]], "Ti": [[10.07, 0.09, 1.075], [3.943, 4.429, 4.168], [1.761, 4.024, 7.024], [10.649, 8.73, 3.227], [9.904, 8.595, 8.937], [0.84, 5.702, 4.275]]}}, "run_times": ["melt and quench on the learned potential PET-MAD-S 1.6 (with VASP's single points, to correct its pressure), 6 runs (99 to 102 atoms): 3,633 to 9,585 s each on 4 vCPUs (AMD EPYC, Intel Xeon).", "r²SCAN+rVV10 relaxation in VASP, 6 runs (99 to 102 atoms): 624 to 1,698 s each on 16 vCPUs (AMD EPYC).", "r²SCAN response to a field in VASP, 4 runs (99 to 102 atoms): 1,945 to 2,743 s each on 16 vCPUs (AMD EPYC).", "r²SCAN+rVV10 force constants in VASP, 4 runs (99 to 102 atoms): 998 to 2,380 s each on 16 vCPUs (AMD EPYC).", "r²SCAN+rVV10 elastic constants in VASP, 6 runs (99 to 102 atoms): 1,364 to 2,840 s each on 16 vCPUs (AMD EPYC, Intel Xeon).", "HSE06 levels in VASP, 4 runs (99 to 102 atoms): 285 to 321 s each on 16 vCPUs (AMD EPYC).", "r²SCAN optical spectrum in VASP, 4 runs (99 to 102 atoms): 704 to 958 s each on 16 vCPUs (AMD EPYC, Intel Xeon)."]}